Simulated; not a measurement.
{"formula": "Sr2Zn3O5", "space_group": "Immm", "property": "Seebeck coefficient against doping and temperature", "of": {"carriers": "electrons"}, "method": {"name": "Boltzmann equation at a constant relaxation time, on HSE06's bands with spin–orbit coupling, as our own script fitted them to its levels and r²SCAN's", "program": "The DFT code and BoltzTraP2 26.3.1", "known_error": "In our tests on 16 doped crystals with gaps under 1 eV in r²SCAN, it missed 66 measured coefficients by 20 μV/K in the median, and nine in ten by under 70. Our checks add no k-points between the lines that a note describes, so a value can occasionally be off by several times what they show, above all where many bands cross near an edge, as in a supercell."}, "notes": ["Each mass is that of one parabolic band with as many electrons and the same conductivity or Seebeck coefficient.", "The values without an axis are for grains of all orientations side by side.", "While one sign of carrier conducts, the coefficient depends on how the relaxation time changes with energy, and not on its length. The second set of values has scattering in proportion to the density of states, which in doped crystals missed measurements by more, nearly always falling short, and sometimes had the wrong sign.", "Doping only moves the Fermi level in the static crystal's bands, which is crude at 10²¹ per cm³. Phonon drag and polarons are left out, and whether the crystal can be so doped or so heated isn't calculated.", "The remaining notes are on the crystal's structure and ground state.", "The gap of an oxide of Zn, Cd, In or tetravalent Sn in r²SCAN is often half the real one."], "caution": "Some of these results are doubtful; see the notes after them.", "values": {"net_doping_per_cm3": [1e+18, 1e+19, 1e+20, 1e+21], "seebeck_coefficient_microvolt_per_K": {"300 K": [-355, -170, -49, null], "600 K": [-446, -253, -94, null], "900 K": [-502, -306, -134, null]}, "seebeck_coefficient_with_scattering_by_density_of_states_microvolt_per_K": {"300 K": [-309, -129, -27, null], "600 K": [-395, -204, -56, null], "900 K": [-446, -252, -83, null]}, "seebeck_coefficient_by_axis_microvolt_per_K": {"a": {"300 K": [-355, -170, -50, null], "600 K": [-447, -254, -96, null], "900 K": [-505, -310, -138, null]}, "b": {"300 K": [-356, -171, -51, null], "600 K": [-448, -255, -98, null], "900 K": [-506, -311, -140, null]}, "c": {"300 K": [-353, -168, -47, null], "600 K": [-443, -250, -89, null], "900 K": [-495, -299, -123, null]}}, "conductivity_over_relaxation_time_1e18_per_ohm_m_s": {"300 K": [0.08, 0.79, 7.1, null], "600 K": [0.076, 0.76, 6.9, null], "900 K": [0.073, 0.72, 6.7, null]}, "conductivity_over_relaxation_time_by_axis_1e18_per_ohm_m_s": {"a": {"300 K": [0.075, 0.74, 6.7, null], "600 K": [0.071, 0.71, 6.6, null], "900 K": [0.068, 0.68, 6.4, null]}, "b": {"300 K": [0.081, 0.8, 7.4, null], "600 K": [0.078, 0.77, 7.2, null], "900 K": [0.075, 0.74, 7.1, null]}, "c": {"300 K": [0.086, 0.84, 7.2, null], "600 K": [0.08, 0.79, 7.0, null], "900 K": [0.074, 0.73, 6.6, null]}}, "fermi_level_above_the_conduction_band_bottom_eV": {"300 K": [-0.04, 0.04, 0.21, null], "600 K": [-0.14, -0.01, 0.2, null], "900 K": [-0.26, -0.07, 0.18, null]}, "conductivity_mass_in_electron_masses": {"300 K": [0.35, 0.36, 0.4, null], "600 K": [0.37, 0.37, 0.41, null], "900 K": [0.39, 0.39, 0.42, null]}, "seebeck_mass_in_electron_masses": {"300 K": [0.34, 0.34, 0.36, null], "600 K": [0.35, 0.35, 0.36, null], "900 K": [0.36, 0.36, 0.37, null]}, "highest_power_factor_over_relaxation_time_1e10_W_per_m_K2_s": {"300 K": 2.4, "600 K": 6.5, "900 K": 13}, "doping_at_that_power_factor_per_cm3": {"300 K": 2e+19, "600 K": 5e+19, "900 K": 5e+20}, "seebeck_coefficient_at_that_power_factor_microvolt_per_K": {"300 K": -136, "600 K": -134, "900 K": -71}, "with_a_coefficient_of_at_least_100_microvolt_per_K": {"highest_power_factor_over_relaxation_time_1e10_W_per_m_K2_s": {"900 K": 12}, "doping_at_that_power_factor_per_cm3": {"900 K": 1e+20}, "seebeck_coefficient_at_that_power_factor_microvolt_per_K": {"900 K": -127}}, "gap_of_these_bands_eV": 2.01}, "structure": {"cell": {"a": 3.361, "b": 4.2, "c": 18.297}, "sites": [["Sr", "4i", 0, 0, 0.3932], ["Zn", "2a", 0, 0, 0], ["Zn", "4i", 0, 0, 0.2146], ["O", "2d", 0.5, 0, 0.5], ["O", "4i", 0, 0, 0.1061], ["O", "4j", 0.5, 0, 0.2777]], "relaxed_in": "r²SCAN", "starting_structure": "a calculated one from the Open Quantum Materials Database"}, "ground_state": {"method": "r²SCAN", "program": "dft", "energy_above_hull_meV_per_atom": 82, "magnetic_order": "none"}, "notes_on_the_results": {"notes": ["The bands are r²SCAN's, corrected by a fit to HSE06's own levels at 57 k-points. Near the edges the fit misses a point that is left out of it by about 1 meV, on average.", "The bands have a gap of 2.01 eV, against a gap of 0.99 eV in r²SCAN with spin–orbit coupling.", "Within 0.3 eV of their bottom, the conduction bands have minima at Γ (one valley).", "The sums count the calculated bands' states within 1.2 eV of the band edges, with BoltzTraP2's limit on the Fermi function's argument (fd._FD_XMAX) set to 60. For the second set, our script finds the mean squared velocity at each energy in bins of 0.005 meV, on up to eight randomly shifted k-meshes.", "BoltzTraP2 interpolated the bands from 1,182 k-points that symmetry leaves distinct, and misses further points near the edges by about 1 meV. The crystal's lattice planes lie up to 9.1 Å apart, so each k-point near a band edge was put on a line of 16 across the zone, at right angles to those planes. As a check, the sums were repeated with lines of half as many, and with a Fourier series that is smoother from one line to the next, each time with other random shifts. That changes the given tables of Seebeck coefficients and conductivities by 1% or less, with a coefficient's size taken as at least 86 μV/K and at most 500.", "A null Seebeck coefficient at one doping is where the Fermi level would lie over 0.5 eV beyond the gap, which wasn't calculated.", "The highest power factor is sought among the dopings of 10¹⁷ to 10²¹ per cm³ that give the coefficient the carriers' own sign, and leave the Fermi level within 0.5 eV of the gap. At 900 K it is still rising at one of those limits. At 900 K its coefficient is under 100 μV/K in size, so the carriers' own conduction of heat would leave a poor thermoelectric."]}, "run_times": {"this_property": ["r²SCAN+SOC single point with band energies, 5 runs (10 atoms, 160 k-points): from 11 s (bands at 9 k-points) to 26 s (bands at 157 k-points) on 16 vCPUs (AMD EPYC), summing to 81 s.", "Gaussian-process model of a hybrid's correction to the bands, 3 runs: 1 to 2 s each on 4 vCPUs (AMD EPYC), summing to 5 s.", "HSE06+SOC single point with band energies, 2 runs (10 atoms, 25 k-points, light settings): 42 s (bands at 20 k-points) and 63 s (bands at 28 k-points) on 16 vCPUs (AMD EPYC).", "r²SCAN+SOC single point with band energies, 5 runs (10 atoms, 160 k-points): from 23 s to 26 s (both of those: bands at 166 k-points) on 16 vCPUs (Intel Xeon), summing to 2.0 min.", "BoltzTraP2, band interpolation and Boltzmann transport, 3 runs (10 atoms, 4 bands): from 9 s (637 irreducible k-points) to 16 s (1,182 irreducible k-points) on 4 vCPUs (AMD EPYC), summing to 41 s.", "BoltzTraP2, band interpolation and search for valleys (10 atoms, 4 bands, 359 irreducible k-points): 4 s on 4 vCPUs (AMD EPYC).", "Together these used 85 vCPU-minutes."]}}